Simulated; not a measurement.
{"formula": "AgBi5S8", "space_group": "F-43m", "property": "dielectric response", "method": {"name": "r²SCAN perturbation theory for the field, and r²SCAN+rVV10 finite displacements for the vibrations, at 0 K", "program": "dft", "known_error": "In our tests of r²SCAN on salts of Pb or Bi, without spin–orbit coupling, the static permittivity was typically 17% from the measured one and up to 68% (12 crystals), and no electronic permittivity under 10 was compared with a measurement."}, "notes": ["The indices and the reflectance, at normal incidence, hold well below the gap and above the vibrations, and the polarisability is by Clausius and Mossotti's relation.", "Tensors have x along a and y in the plane of a and b, and a Born tensor is that of the atom at its site's listed position, with a row for each direction of the field. An element's sites are numbered in the structure's order.", "The listed frequencies are harmonic, at Γ and transverse, with each degenerate set given once. Stability away from Γ wasn't calculated.", "The static permittivity is for a cell that keeps its shape, so it leaves out any part from a piezoelectric strain.", "The remaining notes are on the crystal's structure and ground state.", "r²SCAN+rVV10 puts Cu's and Ag's filled d levels too high, so such a compound's gap is typically 0.6 to 1.1 eV too narrow, and can close.", "With spin–orbit coupling a gap in r²SCAN+rVV10 is usually too narrow, so it needn't be nearer the real one than the gap without."], "structure": {"cell": {"a": 11.561}, "sites": [["Ag", "4a", 0, 0, 0], ["Bi", "4c", 0.25, 0.25, 0.25], ["Bi", "16e", 0.6295, 0.6295, 0.6295], ["S", "16e", 0.3829, 0.3829, 0.3829], ["S", "16e", 0.87, 0.87, 0.87]], "relaxed_in": "r²SCAN+rVV10", "starting_structure": "a calculated one from the Alexandria database"}, "values": {"static_permittivity": 25.4, "electronic_permittivity": 9.48, "ionic_permittivity": 15.9, "refractive_index": 3.08, "principal_refractive_indices": [3.079, 3.079, 3.079], "birefringence": 0.0, "reflectance_below_the_gap": 0.26, "electronic_polarisability_Å3_per_formula_unit": 68.1, "static_permittivity_tensor": [[25.4, 0, 0], [0, 25.4, 0], [0, 0, 25.4]], "electronic_permittivity_tensor": [[9.48, 0, 0], [0, 9.48, 0], [0, 0, 9.48]], "born_charges_e": [{"site": "Ag", "mean": 1.44}, {"site": "Bi1", "mean": 3.65}, {"site": "Bi2", "mean": 4.53, "tensor": [[4.53, 0.99, 0.99], [0.99, 4.53, 0.99], [0.99, 0.99, 4.53]]}, {"site": "S1", "mean": -3.16, "tensor": [[-3.16, -0.57, -0.57], [-0.57, -3.16, -0.57], [-0.57, -0.57, -3.16]]}, {"site": "S2", "mean": -2.64, "tensor": [[-2.64, 0.25, 0.25], [0.25, -2.64, 0.25], [0.25, 0.25, -2.64]]}], "infrared_active_frequencies_cm-1": [47, 64, 108, 117, 219, 225, 259], "permittivity_that_each_adds": [0.38, 0.3, 8.76, 2.02, 4.07, 0.33, 0.03], "other_optical_frequencies_cm-1": [32, 56, 118, 126, 132, 195, 208, 261, 314], "highest_polar_longitudinal_frequency_cm-1": 278}, "ground_state": {"method": "r²SCAN+rVV10", "program": "dft", "energy_above_hull_meV_per_atom": 65, "magnetic_order": "none"}, "notes_on_the_results": {"notes": ["Of the 15.9 that the ions add to the mean permittivity, 8.76 comes from the vibration at 108 cm⁻¹ (kinetic energy 51% S and 45% Bi), 4.07 from that at 219 cm⁻¹ (86% S and 14% Bi) and 2.02 from that at 117 cm⁻¹ (58% Bi and 37% S). The lowest vibration that adds 0.1 or more is at 47 cm⁻¹ (64% Bi, 25% Ag and 10% S), and adds 0.38. The polar vibrations' mean frequency, weighted by what each adds and taken over inverse squares, is 114 cm⁻¹.", "The lowest optical vibration's kinetic energy is 91% Bi, and the highest one's 100% S."]}, "run_times": {"this_property": ["r²SCAN+rVV10 finite-difference Γ-point phonons with their ground state (14 atoms, 4×4×4 k-mesh): 56 s on 16 vCPUs (AMD EPYC).", "r²SCAN DFPT permittivity and Born charges with their ground state (14 atoms, 4×4×4 k-mesh, further k-points of its own for the field's response): 13 s on 16 vCPUs (AMD EPYC).", "Together these used 18 vCPU-minutes."]}}